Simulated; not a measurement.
{"formula": "LiSrTa2O6F", "space_group": "Imma", "property": "effective masses", "method": {"name": "r²SCAN without spin–orbit coupling or phonons, as the bare bands' conductivity masses, averaged over each edge's carriers at 300 K", "program": "The DFT code and BoltzTraP2 26.3.1", "known_error": "In our tests against HSE06 with spin–orbit coupling, r²SCAN's mean masses were 8% off for the electrons of 12 semiconductors and 13% off for the holes of nine, which were mostly too light."}, "notes": ["A carrier's mass is the harmonic mean over directions.", "The distance to the next band is the least at one k-point, among the states within 0.1 eV of the edge.", "Spin–orbit coupling on its heavy atoms can change the masses markedly.", "Coordinates of k are in the reciprocal axes of the conventional cell.", "The remaining notes are on the crystal's structure and ground state.", "In a wide-gap oxide of Ti, V, Nb, Ta, Mo or W, the gap in r²SCAN is typically 0 to 15% below the measured edge of absorption, by our tests."], "values": {"electron_mass_mₑ": 0.85, "electron_masses_by_direction_mₑ": {"along a": 0.66, "along c": 0.76, "along b": 1.4}, "electron_density_of_states_mass_mₑ": 0.87, "effective_density_of_conduction_states_at_300_K_per_cm3": 2e+19, "conduction_bottom_at": "Γ", "distance_to_the_next_conduction_band_eV": 0.04, "hole_mass_mₑ": 3.0, "hole_masses_by_direction_mₑ": {"along b": 2.1, "along c": 3.2, "along a": 4.5}, "hole_density_of_states_mass_mₑ": 6.2, "effective_density_of_valence_states_at_300_K_per_cm3": 3.9e+20, "valence_top_at": "near k = (0, 0.75, 0)", "distance_to_the_next_valence_band_eV": 0.0}, "structure": {"cell": {"a": 7.352, "b": 7.449, "c": 10.438}, "sites": [["Li", "4c", 0.25, 0.25, 0.25], ["Sr", "4a", 0, 0, 0], ["Ta", "4b", 0, 0, 0.5], ["Ta", "4d", 0.25, 0.25, 0.75], ["O", "4e", 0, 0.25, 0.4384], ["O", "4e", 0, 0.25, 0.8212], ["O", "16j", 0.1941, 0.0603, 0.6244], ["F", "4e", 0, 0.25, 0.1502]], "relaxed_in": "r²SCAN", "starting_structure": "a calculated one from the Materials Project"}, "ground_state": {"method": "r²SCAN", "program": "dft", "energy_above_hull_meV_per_atom": 30, "magnetic_order": "none"}, "run_times": {"this_property": ["r²SCAN single point with band energies, 5 runs (22 atoms, 3×3×3 k-mesh): from 5 s (bands at 38 k-points) to 21 s (bands at 320 k-points) on 16 vCPUs (Intel Xeon), summing to 71 s.", "r²SCAN single point with band energies, 2 runs (22 atoms, 3×3×3 k-mesh): 9 s (bands at 1 k-point) and 20 s (bands at 27 k-points) on 4 vCPUs (Intel Xeon).", "BoltzTraP2, band interpolation and Boltzmann transport (22 atoms, 10 bands, 524 irreducible k-points): 14 s on 4 vCPUs (AMD EPYC).", "Together these used 22 vCPU-minutes."]}}